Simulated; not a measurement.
{"formula": "Pt2ZrIn", "space_group": "P6_3/mmc", "property": "relaxed structure and formation energy", "method": {"name": "r²SCAN", "program": "our DFT code", "known_error": "On alloys and other crystals with few anions or none in our tests, it missed measured formation enthalpies by 0.05 eV per atom and volumes by 1.5% on average. Its competing phases and elements may have used any of our builds. Put on one zero, their energies agreed within 0.13 meV per atom in nine of ten, but about one magnetic run in fifty ended in another state."}, "notes": ["A learned potential took the relaxation's first steps, and DFT finished it. No distortion of lower symmetry was looked for, except any that an order of spins or orbitals brings, so the crystal may be unstable against one.", "The values with spin–orbit coupling rest on a further run, with no atom moved. All the others leave it out. In our tests on six compounds, our DFT code and VASP differed by 0.01 eV per atom on average in the coupling's effect on the formation energy.", "The hull is built from a list of measured and predicted phases of these elements, in the same method. Most of those were relaxed by a learned potential and then loosely by DFT, which in a few left the potential's cell as it was.", "In our tests the cohesive energies of 22 transition metals missed by 0.4 eV per atom on average, and a compound carries its elements' errors in proportion.", "The states at the Fermi level are averaged over about 0.1 eV.", "The formation energy is relative to fcc Pt, ω-Zr (lower in r²SCAN than its usual form) and tetragonal In."], "values": {"formation_energy_eV_per_atom": -0.957, "energy_above_hull_meV_per_atom": 10, "cohesive_energy_eV_per_atom": 5.82, "band_gap_eV": 0.0, "states_at_fermi_level_per_eV_per_atom": 0.52, "unenhanced_sommerfeld_coefficient_mJ_per_K2_per_mol_of_atoms": 1.23, "density_g_per_cm3": 13.21, "volume_Å3_per_atom": 18.73, "magnetic_order": "none", "formation_energy_with_spin_orbit_eV_per_atom": -0.94, "band_gap_with_spin_orbit_eV": 0.0, "states_at_fermi_level_with_spin_orbit_per_eV_per_atom": 0.52, "dimensions_of_bonding": 3, "is_polar": false, "nearest_neighbours_Å": {"Pt–In": 2.7, "Pt–Zr": 2.93}, "neighbours": {"Pt": "3 In at 2.70 Å, 4 Pt (1 at 2.75 and 3 at 3.02 Å) and 4 Zr (3 at 2.93 and 1 at 2.94 Å)", "Zr": "8 Pt (6 at 2.93 and 2 at 2.94 Å) and 6 In at 3.37 Å", "In": "6 Pt at 2.70 Å and 6 Zr at 3.37 Å"}, "lowest_mixture_of_other_formulas": [{"formula": "Zr2Pt2In", "space_group": "P4_2/mnm", "share_of_atoms": 0.417, "formation_energy_eV_per_atom": -1.063, "structure_is_from": "our own calculations"}, {"formula": "ZrPt3", "space_group": "P6_3/mmc", "share_of_atoms": 0.333, "formation_energy_eV_per_atom": -1.119, "structure_is_from": "the Materials Project"}, {"formula": "PtIn2", "space_group": "Fm-3m", "share_of_atoms": 0.25, "formation_energy_eV_per_atom": -0.608, "structure_is_from": "the Materials Project"}], "energy_above_that_mixture_meV_per_atom": 10}, "structure": {"cell": {"a": 4.48, "c": 8.623}, "sites": [["Pt", "4f", "1/3", "2/3", 0.5906], ["Zr", "2c", "1/3", "2/3", 0.25], ["In", "2a", 0, 0, 0]], "relaxed_in": "r²SCAN", "before_relaxation": {"source": "a calculated one from the Alexandria database", "space_group": "P6_3/mmc", "cell": {"a": 4.519, "c": 8.649}, "sites": [["Pt", "4f", "1/3", "2/3", 0.5909], ["Zr", "2c", "1/3", "2/3", 0.25], ["In", "2a", 0, 0, 0]]}}, "notes_on_the_results": {"notes": ["Another structure of this formula, one from the Materials Project in space group Fm-3m, lies 47 meV per atom above the crystal.", "No lower state came from starting with parallel or opposed spins."]}, "run_times": {"relaxation_and_ground_state": ["The learned potential PET-MAD, first guess at the structure, which DFT may not use (8 atoms): 14 s on 4 vCPUs (AMD EPYC).", "Our DFT code, r²SCAN single point, 8 runs: from 6 s (8 atoms, 256 k-points, light settings) to 32 s (16 atoms, 128 k-points, spin-polarised, light settings) on 4 vCPUs (AMD EPYC), summing to 1.8 min.", "Our DFT code, r²SCAN single point, 2 runs (16 atoms, 128 k-points, spin-polarised, light settings): 9 to 19 s each on 16 vCPUs (AMD EPYC).", "Our DFT code, r²SCAN relaxation (8 atoms, 405 k-points, 5 steps): 18 s on 4 vCPUs (AMD EPYC).", "Our DFT code, r²SCAN single point with band energies (8 atoms, 405 k-points, bands at 147 k-points): 18 s on 4 vCPUs (AMD EPYC).", "Our DFT code, r²SCAN single point with density of states (8 atoms, 196 k-points, 1,568-point k-mesh for the density of states): 17 s on 4 vCPUs (AMD EPYC).", "Our DFT code, r²SCAN+SOC single point with density of states (8 atoms, 196 k-points, 1,568-point k-mesh for the density of states): 19 s on 16 vCPUs (AMD EPYC).", "Together these used 24 vCPU-minutes."]}}